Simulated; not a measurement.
{"formula": "Ba2MgIn3", "space_group": "Fmmm", "property": "plasma frequency and Fermi velocity", "method": {"name": "r²SCAN", "program": "The DFT code and BoltzTraP2 26.3.1", "known_error": "In our tests on 28 metals, its plasma frequencies missed the measured ones by 13% in the median and were mostly too high, most of all in the magnets Fe and FeSn, at 1.7 and 2.6 times the measured."}, "notes": ["BoltzTraP2 interpolated the bands from 616 irreducible k-points. The sums over the Fermi surface are at 300 K, without spin–orbit coupling. The plasma frequency is Drude's, unscreened. All electrons are taken to have one mean free path λ, which isn't calculated. Correlations that make electrons heavier are left out."], "caution": "The crystal's structure or ground state is in some doubt; see the notes after the results.", "values": {"plasma_frequency_eV": 2.04, "rms_fermi_velocity_1e5_m_per_s": 3.89, "resistivity_times_mean_free_path_1e-16_ohm_m2": 48.9, "lowest_plasma_frequency_eV": 1.79, "highest_plasma_frequency_eV": 2.27, "resistivity_times_mean_free_path_along_best_axis_1e-16_ohm_m2": 42.6, "resistivity_times_mean_free_path_along_worst_axis_1e-16_ohm_m2": 61.4}, "structure": {"cell": {"a": 8.83, "b": 10.383, "c": 17.974}, "sites": [["Ba", "8f", 0.25, 0.25, 0.25], ["Ba", "8g", 0.2445, 0, 0], ["Mg", "8i", 0, 0, 0.1682], ["In", "8i", 0, 0, 0.3338], ["In", "16m", 0, 0.2465, 0.4163]], "relaxed_in": "r²SCAN", "starting_structure": "a calculated one from the Alexandria database"}, "ground_state": {"method": "r²SCAN", "program": "dft", "energy_above_hull_meV_per_atom": 58, "magnetic_order": "none"}, "notes_on_the_results": {"notes": ["The plasma frequency is 2.27 eV along a, 2.02 along b and 1.79 along c, with a root mean square of 2.04. On their own k-mesh, these sums have 0.36 states per eV and atom at the Fermi level.", "The resistivity times λ is 42.6 × 10⁻¹⁶ Ω m² along a, 46.2 along b and 61.4 along c, with a harmonic mean of 48.9.", "The remaining notes are on the crystal's structure and ground state.", "Another structure of this formula, one from Alexandria in space group Cm, lies 53 meV per atom below the crystal."]}, "run_times": {"this_property": ["r²SCAN single point with band energies, 7 runs (12 atoms, 128 k-points): from 21 s (bands at 40 k-points) to 60 s (bands at 320 k-points) on 16 vCPUs, summing to 4.1 min.", "BoltzTraP2, band interpolation and Boltzmann transport, 4 runs (12 atoms, 8 bands): from 3 s (40 irreducible k-points) to 5 s (616 irreducible k-points) on 4 vCPUs (AMD EPYC), summing to 15 s.", "Together these used 67 vCPU-minutes."]}}